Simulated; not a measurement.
{"material": "amorphous As₁₆Ge₁₅Te₆₉", "family": "infrared chalcogenide glasses", "design": {"base": "Te", "second": "Ge", "second_percent": 15, "third": "As", "third_percent": 16, "fourth": null, "fourth_percent": 0}, "nominal_atomic_percent": {"As": 16.0, "Ge": 15.0, "Te": 69.0}, "method": "One cell of this glass, which learned potentials quenched from the melt and DFT then relaxed. One cell's values scatter about the glass's. The melts were cooled under a load, which was chosen to bring six trial glasses near their measured densities. So fast a quench leaves more disorder than a real glass has, and the composition may really crystallise or unmix. VASP then calculated the cells in r²SCAN+rVV10 at one k-point, without spin. A cell counts as relaxed if no force is over 0.15 eV/Å. A learned potential proposes how the ions follow a strain or a field, and directions in which it slides are pinned. That can leave one cell's modulus a fifth too high. The moduli are Voigt's averages, an upper bound. Neighbours are counted within 0.4 Å of the sum of their covalent radii but not across four-membered rings, and their means are over the atoms. The mean bond length averages each kind of bond's median. The formation energy is from the elements' crystals and molecules, whose runs had their own cutoff and k-meshes, with no correction. The electrons' responses are plain r²SCAN's. The spectrum is of independent electrons on a finer mesh, with the empty bands raised by HSE06's shift. Tauc's line is fitted where α is 100,000 to 400,000 per cm. The index is at 1550 nm, from that spectrum alone. The index leaves out the defects' absorption, below the Tauc gap or under 0.25 eV in r²SCAN. A nearly gapless cell's index can be a fifth from the others'.", "check_against_measurements": {"summary": "Against measurements on chalcogenide films and glasses, this method's mean error, and its root-mean-square error in a change, were: density 3% low and 4% (32 cases, and 1 with no value); Young's modulus 14% low and 20% (32 cases); index 7% high and 11% (18 cases); dielectric constant κ 4% high and 24% (8 cases, and 2 with no value); Tauc gap 22% low and 29% (27 cases). Over amorphous materials of all sorts, they were 1% high and 2% for 50 bond lengths, and 1% high and 13% for 53 coordination numbers. Between like materials the Tauc gap did no better than predicting no change. There were too few cases to judge dielectric constant κ. No formation energy or thermal conductivity was compared.", "properties": {"density": {"bar": "met", "least_change_taken_as_resolved": "10%"}, "Young's modulus": {"bar": "missed, with an error in a change of 20%, against a bar of 13% and 44% for predicting no change", "least_change_taken_as_resolved": "22%"}, "refractive index": {"bar": "missed, with an error in a change of 11%, against a bar of 3.5% and 22% for predicting no change", "least_change_taken_as_resolved": "13%"}, "mean bond length": {"bar": "missed, with an error in a change of 2.7% among films, against a bar of 2% and 22% for predicting no change", "least_change_taken_as_resolved": "4%"}, "mean coordination number": {"bar": "missed, with an error in a change of 13% (15% among films), against a bar of 10% and 69% for predicting no change", "least_change_taken_as_resolved": "17%"}}, "failed": {"Tauc gap, between like materials": "an error in a change of 29%, against a bar of 9% and 24% for predicting no change"}}, "atoms_in_the_cell": {"As": 16, "Ge": 15, "Te": 69}, "density_g_per_cm3": 5.43, "youngs_modulus_gpa": 21.061, "mean_coordination": 2.52, "mean_bond_length_angstrom": 2.663, "formation_energy_ev_per_atom": 0.073, "static_dielectric_constant": 22.605, "refractive_index": 4.194, "tauc_gap_ev": 0.759, "bulk_modulus_gpa": 15.706, "shear_modulus_gpa": 8.25, "electronic_dielectric_constant": 14.851, "hse06_gap_between_levels_at_gamma_ev": 0.89, "failures": [], "structure_from_the_learned_potential": {"cubic_cell_side_angstrom": 14.858, "positions_angstrom": {"As": [[10.477, 12.941, 11.811], [11.404, 11.212, 2.426], [13.722, 9.61, 5.892], [9.936, 13.3, 14.234], [11.979, 0.47, 4.271], [13.239, 3.574, 8.885], [5.093, 7.379, 7.947], [5.962, 2.166, 0.76], [7.314, 6.432, 7.355], [5.913, 3.761, 13.765], [10.299, 9.173, 12.896], [11.682, 2.104, 10.109], [5.351, 9.058, 1.236], [5.479, 11.432, 0.545], [13.799, 11.92, 2.707], [7.143, 9.139, 4.161]], "Ge": [[4.95, 11.472, 7.735], [3.33, 0.436, 13.581], [5.912, 5.845, 0.249], [1.218, 1.155, 8.14], [9.245, 9.11, 5.473], [6.82, 13.708, 10.174], [11.151, 5.733, 10.607], [1.306, 6.831, 7.174], [3.082, 3.779, 9.256], [7.257, 2.046, 8.38], [4.615, 12.241, 2.735], [12.642, 9.097, 12.008], [0.644, 5.072, 4.397], [8.684, 1.048, 5.177], [12.02, 8.805, 2.583]], "Te": [[7.748, 3.627, 10.409], [6.109, 0.727, 5.198], [1.977, 14.122, 0.693], [10.894, 7.372, 4.453], [5.671, 8.77, 10.104], [10.83, 4.588, 8.264], [11.74, 10.269, 7.874], [11.775, 2.963, 3.434], [1.443, 9.331, 12.131], [9.152, 6.999, 11.734], [13.584, 0.255, 10.647], [14.068, 11.011, 10.837], [9.253, 4.274, 14.49], [14.59, 8.655, 3.199], [5.303, 4.944, 10.217], [6.362, 12.553, 4.622], [2.789, 2.763, 6.818], [3.552, 13.088, 6.224], [0.738, 2.479, 4.103], [14.045, 8.581, 14.135], [3.612, 10.544, 9.777], [9.291, 3.54, 4.691], [14.427, 5.944, 2.166], [12.366, 12.754, 9.086], [1.43, 2.148, 10.545], [14.826, 4.853, 13.025], [13.589, 1.536, 7.264], [11.644, 3.652, 12.213], [6.824, 6.569, 4.747], [10.437, 11.422, 5.687], [13.091, 7.355, 10.125], [1.433, 13.386, 8.079], [14.253, 3.35, 0.474], [2.646, 9.135, 1.231], [7.401, 12.228, 8.119], [8.131, 5.812, 1.658], [11.839, 11.534, 14.672], [14.141, 12.163, 5.301], [9.003, 8.312, 7.938], [8.477, 8.984, 1.601], [9.363, 0.608, 7.68], [3.698, 14.673, 2.732], [5.218, 0.677, 9.297], [8.572, 1.94, 0.975], [5.027, 9.366, 6.187], [1.042, 9.44, 7.314], [2.918, 6.193, 5.202], [11.704, 7.372, 0.426], [13.832, 14.698, 13.381], [9.217, 10.77, 11.078], [2.031, 2.956, 1.618], [4.066, 5.98, 2.054], [7.951, 11.706, 1.311], [2.066, 13.679, 11.904], [1.967, 6.153, 9.618], [13.934, 5.786, 6.354], [13.615, 14.533, 2.369], [5.781, 12.341, 12.113], [6.37, 3.404, 6.339], [9.704, 14.264, 3.47], [2.197, 11.509, 13.781], [2.338, 6.174, 13.514], [2.625, 10.746, 3.5], [4.936, 3.45, 2.924], [8.89, 0.099, 11.197], [11.318, 0.728, 14.144], [3.276, 3.379, 13.512], [5.569, 7.999, 13.693], [5.843, 14.45, 13.848]]}}, "structure_relaxed_by_dft": {"cubic_cell_side_angstrom": 15.025, "positions_angstrom": {"As": [[10.609, 13.129, 11.903], [11.525, 11.408, 2.445], [13.863, 9.666, 5.958], [10.176, 13.428, 14.343], [12.028, 0.422, 4.404], [13.3, 3.55, 8.973], [5.085, 7.508, 7.921], [6.055, 2.027, 0.815], [7.295, 6.54, 7.247], [6.079, 3.512, 13.89], [10.338, 9.241, 13.028], [11.845, 2.095, 10.313], [5.217, 9.052, 1.395], [5.442, 11.403, 0.633], [13.912, 12.089, 2.827], [7.274, 9.377, 4.132]], "Ge": [[5.028, 11.667, 7.884], [3.49, 0.177, 13.757], [6.023, 5.74, 0.157], [1.21, 1.249, 8.223], [9.335, 9.351, 5.515], [6.847, 13.87, 10.377], [11.298, 5.841, 10.623], [1.369, 6.972, 7.25], [3.111, 3.826, 9.446], [7.259, 2.045, 8.543], [4.659, 12.335, 2.799], [12.662, 9.15, 12.104], [0.71, 5.217, 4.422], [8.697, 1.087, 5.287], [12.14, 8.98, 2.582]], "Te": [[7.794, 3.61, 10.569], [6.103, 0.837, 5.3], [1.948, 14.202, 0.667], [11.067, 7.641, 4.551], [5.742, 8.788, 10.146], [10.907, 4.623, 8.313], [11.866, 10.226, 7.949], [11.841, 2.897, 3.496], [1.58, 9.093, 12.316], [9.312, 7.048, 11.884], [13.797, 0.267, 10.814], [13.914, 11.377, 11.468], [9.35, 4.075, 14.641], [14.728, 8.895, 3.196], [5.379, 4.99, 10.34], [6.423, 12.778, 4.638], [2.962, 2.773, 7.033], [3.618, 13.266, 6.342], [0.598, 2.606, 4.063], [14.161, 8.545, 14.168], [3.722, 10.635, 9.922], [9.423, 3.563, 4.799], [14.674, 6.196, 2.219], [12.755, 12.615, 9.238], [1.349, 2.226, 10.655], [0.421, 5.093, 12.961], [13.782, 1.593, 7.258], [12.019, 3.86, 12.261], [7.019, 6.786, 4.633], [10.518, 11.667, 5.923], [13.126, 7.596, 10.056], [1.398, 13.666, 8.064], [14.434, 3.792, 0.214], [2.561, 9.421, 1.21], [7.5, 12.374, 8.345], [8.253, 5.769, 1.527], [12.064, 11.687, 14.899], [14.273, 12.246, 5.435], [8.948, 8.47, 7.934], [8.553, 9.121, 1.723], [9.368, 0.66, 7.809], [3.712, 14.765, 2.707], [5.218, 0.663, 9.481], [8.7, 1.826, 1.111], [5.14, 9.587, 6.294], [1.013, 9.565, 7.453], [2.944, 6.41, 5.23], [11.813, 7.491, 0.458], [14.012, 0.05, 13.576], [9.365, 10.902, 11.174], [1.698, 2.772, 1.553], [3.976, 5.612, 1.723], [8.0, 11.762, 1.153], [2.158, 13.875, 11.932], [2.081, 6.276, 9.682], [14.187, 5.864, 6.441], [13.687, 14.692, 2.511], [5.689, 12.465, 12.224], [6.495, 3.491, 6.519], [9.709, 14.374, 3.628], [2.185, 11.642, 13.92], [2.629, 6.732, 13.511], [2.684, 10.827, 3.607], [5.147, 3.443, 2.97], [8.875, 0.084, 11.464], [11.433, 0.766, 14.25], [3.464, 2.845, 13.589], [5.734, 8.101, 14.001], [5.995, 14.465, 14.088]]}}, "run_times": ["melt and quench on a learned NEP in LAMMPS, and an anneal on PET-MAD-S 1.6, 6 runs (100 atoms): 1,087 to 1,128 s each on 4 vCPUs (AMD EPYC).", "r²SCAN+rVV10 relaxation in VASP, 6 runs (100 atoms): 748 to 6,230 s each on 16 vCPUs (AMD EPYC, Intel Xeon).", "r²SCAN response to a field in VASP, 2 runs (100 atoms): 1,958 to 3,126 s each on 16 vCPUs (AMD EPYC, Intel Xeon).", "r²SCAN+rVV10 force constants in VASP, 2 runs (100 atoms): 816 to 864 s each on 16 vCPUs (Intel Xeon).", "r²SCAN+rVV10 elastic constants in VASP, 6 runs (100 atoms): 903 to 4,911 s each on 16 vCPUs (AMD EPYC, Intel Xeon).", "HSE06 levels in VASP, 4 runs (100 atoms): 171 to 298 s each on 16 vCPUs (AMD EPYC, Intel Xeon).", "r²SCAN optical spectrum in VASP, 4 runs (100 atoms): 471 to 770 s each on 16 vCPUs (AMD EPYC).", "r²SCAN response to a field in VASP, with no result, 2 runs: 154 to 8,728 s each on 16 vCPUs (AMD EPYC, Intel Xeon)."]}